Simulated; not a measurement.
{"formula": "In2Ga3P3S3", "space_group": "Pmm2", "property": "elastic stiffness", "method": {"name": "r²SCAN, from the stresses under strains of about 1% with the atoms relaxed, at 0 K", "program": "dft", "known_error": "In our tests of r²SCAN on semiconductors and insulators without moments, the bulk modulus was typically 6% from the measured one (167 crystals), and the shear modulus 4%, mostly too high (57)."}, "notes": ["The constants are the independent ones, in Voigt's notation, with x along a and y in the plane of a and b.", "The first three moduli are a polycrystal's, as Hill's means of Reuss's and Voigt's bounds, and they give the sound speeds and the Debye temperature. The hydrostatic bulk modulus is a single crystal's, in the limit of zero pressure. The minimum conductivity is Cahill's estimate of what vibrations alone would carry in the same solid fully disordered, at high temperature, and isn't the crystal's.", "An elastically stable crystal can still have unstable vibrations.", "The remaining notes are on the crystal's structure and ground state.", "The gap in r²SCAN is typically 20 to 30% too narrow, by our tests."], "structure": {"cell": {"a": 3.898, "b": 11.933, "c": 5.485}, "sites": [["In", "2g", 0, 0.3367, 0], ["Ga", "1a", 0, 0, 0.0151], ["Ga", "2h", 0.5, 0.1587, 0.5104], ["P", "1c", 0.5, 0, 0.7684], ["P", "2g", 0, 0.1603, 0.2655], ["S", "1b", 0, 0.5, 0.2535], ["S", "2h", 0.5, 0.3288, 0.7096]], "relaxed_in": "r²SCAN", "starting_structure": "a calculated one, made by putting other elements into a structure from the Materials Project or the Crystallography Open Database and relaxing it with the learned potential PET-OMat"}, "values": {"bulk_modulus_GPa": 51.1, "shear_modulus_GPa": 27.2, "young_modulus_GPa": 69.2, "poisson_ratio": 0.27, "elastically_stable": true, "elastic_constants_GPa": {"C11": 121, "C12": 13.6, "C13": 36.7, "C22": 94.5, "C23": 33.7, "C33": 78.7, "C44": 30.4, "C55": 44.4, "C66": 10.6}, "density_g_per_cm3": 4.09, "hydrostatic_bulk_modulus_GPa": 50.8, "bulk_modulus_bounds_GPa": [50.8, 51.3], "shear_modulus_bounds_GPa": [23.2, 31.1], "universal_anisotropy_index": 1.7, "bulk_over_shear_modulus": 1.88, "young_moduli_along_x_y_z_GPa": [104, 80.0, 58.2], "linear_compressibilities_along_x_y_z_per_TPa": [5.29, 7.28, 7.12], "longitudinal_sound_speed_km_per_s": 4.62, "transverse_sound_speed_km_per_s": 2.58, "mean_sound_speed_km_per_s": 2.87, "debye_temperature_K": 300, "minimum_lattice_thermal_conductivity_W_per_m_K": 0.67}, "ground_state": {"method": "r²SCAN", "program": "dft", "energy_above_hull_meV_per_atom": 32, "magnetic_order": "none"}, "run_times": {"this_property": ["r²SCAN relaxation in a fixed cell for the elastic constants, 6 runs (11 atoms, 72 k-points): from 16 s (5 steps) to 22 s (6 steps) on 16 vCPUs (AMD EPYC), summing to 1.9 min.", "r²SCAN relaxation in a fixed cell for the elastic constants (11 atoms, 72 k-points, 3 steps): 29 s on 4 vCPUs (AMD EPYC).", "Together these used 33 vCPU-minutes."]}}